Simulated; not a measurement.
{"formula": "Sr3Rh2Zn2", "space_group": "Pbcm", "property": "orbital make-up of the electronic states", "method": {"name": "r²SCAN, with Löwdin's projections of the states", "program": "our DFT code", "known_error": "In our tests on 61 crystals, our DFT code and VASP agreed within 0.05 eV on a centre and 1 point on a share nine times in ten, but another choice of orbitals often changes a share by 10 to 60% of itself, and typically moves a centre by 0.1 eV, or by 0.3 for an early metal's d and 0.7 for a metal's p."}, "notes": ["Our DFT code projects the states on free atoms' orbitals, made orthogonal by Löwdin's method, and our own script averages over energy, so counts and shares are approximate.", "A shell's centre is the mean energy of the middle 80% of its filled states, over all its element's atoms, and its marks are the means around their 10% and 90% points. Its count includes its share of the bonds, so a formally empty shell has one too.", "In our tests against measurement (in arXiv:1505.05245 and arXiv:2007.11150), r²SCAN put the d states of Zn and Cd 1.6 to 3.2 eV too high.", "Energies are from the Fermi level, and states are counted down to −12 eV, or −17 for Zn 3d. A shell may have gaps between its marks, so its centre is a mean and needn't be a level. Weight in a distant band can pull a mark far out, and the centre too.", "Densities of states are of both spins, and are converged to about 5%, except beside narrow peaks and in dips. Those at the Fermi level are averaged over about 0.1 eV, so beside a steep edge they take in its tail.", "The rest of the states lies in shells that aren't named, such as most elements' outer s, or in no orbital, as between the atoms. Most metals' empty p shells aren't projected on, so their neighbours' counts and shares take in part of that weight.", "The empty d shell of Sr is projected on for the shares, and not for the counts.", "The d shell of Sr is wide enough to take in part of the neighbours' states, so its weight at the Fermi level can be too high."], "structure": {"cell": {"a": 6.015, "b": 8.161, "c": 14.112}, "sites": [["Sr", "4d", 0.1303, 0.2466, 0.25], ["Sr", "8e", 0.3557, 0.6034, 0.5959], ["Rh", "8e", 0.1392, 0.5274, 0.0903], ["Zn", "4c", 0.0952, 0.25, 0], ["Zn", "4d", 0.3241, 0.5872, 0.25]], "relaxed_in": "r²SCAN", "starting_structure": "a calculated one from the Alexandria database"}, "values": {"filled_shells": {"Rh 4d": {"electrons_per_atom": 9.0, "centre_eV": -1.75, "lower_mark_eV": -2.8, "upper_mark_eV": -1.0}, "Zn 3d": {"electrons_per_atom": 10.0, "centre_eV": -7.13, "lower_mark_eV": -7.3, "upper_mark_eV": -7.0}}, "states_at_the_fermi_level_per_eV_per_atom": 0.44, "mean_states_per_eV_per_atom_in_ranges_from_the_fermi_level": {"−1.5 to 0 eV": 0.88, "−0.3 to 0 eV": 0.47, "0 to 0.3 eV": 0.53, "0 to 1.5 eV": 0.57}, "shares_at_the_fermi_level_percent": {"Sr 4d": 39, "Rh 4d": 25, "Zn 3d": 1, "the rest": 36}, "states_at_the_fermi_level_per_eV_per_atom_of_its_element": {"Sr 4d": 0.4, "Rh 4d": 0.39, "Zn 3d": 0.009}}, "ground_state": {"method": "r²SCAN", "program": "our DFT code", "energy_above_hull_meV_per_atom": 34, "magnetic_order": "none"}, "notes_on_the_results": {"notes": ["Within 1.5 eV of the Fermi level the density of states, per eV and atom and averaged over about 0.1 eV, is highest (2.45) at −1.45 eV. It stays above half of that from −2.18 to −1.18 eV, which reaches beyond those 1.5 eV. Within 1.5 eV of the Fermi level it is lowest (0.41) at −0.55 eV."]}, "run_times": {"this_property": ["Our DFT code, r²SCAN single point with density of states, 2 runs (28 atoms, 90 k-points, 440-point k-mesh for the density of states): 3.5 min each on 16 vCPUs (Intel Xeon).", "Of these, the runs added for the analysis of the shells (methods run: r²SCAN) used 57 vCPU-minutes.", "Of these, the runs added for the analysis of the Fermi level (methods run: r²SCAN) used 56 vCPU-minutes.", "A calculation may also rest on runs that weren't added for it."]}}